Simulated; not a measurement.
{"material": "amorphous Ge₄₆S₄₀Te₁₄", "nominal_atomic_percent": {"Ge": 46.0, "S": 40.0, "Te": 14.0}, "how_its_cells_were_made": "A learned potential (a NEP) cooled 6 melts of about 100 atoms (starting temperature 1200 K) at 0.7 K/ps, under 0.3 GPa, and another, PET-MAD, annealed them. VASP, in r²SCAN+rVV10 without spin, then relaxed each glass's atoms and volume at 0 K. The melts were cooled under a load, which was chosen to bring six trial glasses near their measured densities. So fast a quench leaves more disorder than a real glass has, and the composition may really crystallise or unmix.", "cell": "Number 4 of 6. One cell's values scatter about the glass's.", "atoms_in_the_cell": {"Ge": 46, "S": 40, "Te": 14}, "structure": {"method": "A learned potential's quench, last relaxed in r²SCAN+rVV10 by our DFT code.", "cubic_cell_side_angstrom": 13.715, "positions_angstrom": {"Ge": [[9.03, 9.3, 8.17], [0.24, 10.48, 3.67], [8.86, 6.02, 9.01], [5.43, 6.78, 3.55], [12.32, 2.52, 9.18], [8.58, 5.33, 6.57], [11.28, 6.75, 9.7], [2.7, 1.09, 10.62], [2.76, 8.3, 12.0], [0.86, 3.55, 8.89], [5.01, 10.22, 9.06], [2.37, 12.08, 0.45], [7.87, 11.8, 13.02], [11.5, 3.08, 4.03], [0.74, 3.58, 1.06], [12.85, 13.63, 11.37], [8.07, 0.87, 12.01], [2.6, 12.28, 10.54], [10.75, 8.62, 6.23], [7.63, 11.42, 8.55], [6.64, 7.5, 0.03], [12.6, 8.72, 0.12], [3.13, 3.15, 3.24], [9.78, 6.61, 2.31], [11.53, 12.7, 5.85], [1.67, 1.05, 0.64], [9.83, 9.07, 12.03], [7.13, 8.62, 6.16], [9.25, 2.13, 7.71], [3.41, 6.12, 13.3], [8.76, 2.34, 10.15], [11.37, 6.32, 0.3], [6.33, 0.48, 6.29], [12.99, 12.78, 3.2], [1.17, 9.84, 7.33], [5.26, 1.53, 0.75], [3.18, 5.21, 6.02], [9.66, 13.48, 7.27], [2.3, 6.8, 8.79], [7.58, 9.17, 1.74], [4.31, 13.47, 3.45], [9.92, 1.2, 1.79], [0.75, 7.49, 6.12], [13.54, 5.61, 11.91], [5.13, 2.66, 8.85], [4.09, 10.21, 4.74]], "S": [[6.06, 0.47, 8.57], [9.43, 2.13, 3.82], [2.43, 1.01, 3.45], [11.21, 3.21, 7.33], [7.76, 3.21, 6.46], [1.14, 4.14, 3.24], [1.11, 5.81, 0.25], [13.2, 0.28, 5.13], [3.89, 11.69, 2.2], [4.42, 3.67, 4.99], [12.65, 0.37, 9.01], [4.09, 5.57, 7.97], [6.36, 13.12, 12.03], [6.72, 6.35, 5.83], [7.79, 9.96, 11.76], [0.54, 11.74, 11.12], [9.65, 13.11, 12.67], [13.23, 0.11, 1.22], [9.52, 12.61, 9.3], [4.91, 9.25, 6.87], [2.74, 7.04, 4.84], [4.11, 3.62, 1.33], [11.15, 10.39, 13.21], [9.52, 6.94, 12.65], [4.64, 12.53, 5.44], [7.46, 11.43, 1.45], [3.21, 11.66, 8.49], [6.38, 9.01, 3.76], [10.7, 9.06, 9.96], [7.49, 7.81, 9.03], [0.88, 1.59, 11.89], [7.95, 12.33, 6.29], [12.02, 7.14, 7.53], [1.75, 4.97, 10.39], [3.87, 7.94, 10.07], [6.02, 1.0, 2.93], [2.23, 1.79, 8.5], [4.47, 2.28, 11.17], [9.64, 8.83, 2.55], [1.72, 10.95, 5.35]], "Te": [[4.22, 8.0, 1.32], [11.7, 3.5, 1.2], [7.37, 5.62, 1.91], [7.17, 4.4, 10.33], [12.28, 10.7, 7.39], [10.54, 5.72, 4.7], [1.12, 9.78, 1.23], [3.96, 10.77, 12.3], [12.88, 8.12, 3.95], [10.5, 12.09, 3.52], [0.67, 4.54, 6.42], [10.98, 3.17, 11.3], [7.81, 2.57, 0.25], [0.12, 8.28, 11.35]]}}, "density": {"method": "The volume that VASP's r²SCAN+rVV10 gave after the learned potential's quench.", "known_error": "It was about 4% under the measured density in 32 chalcogenide glasses and films.", "g_per_cm3": 4.13}, "thermal_conductivity": {"method": "Calculated by the harmonic theory of Allen and Feldman, in r²SCAN+rVV10 without spin, by our plane-wave PAW DFT code. That relaxed the cell's atoms again at its volume, to 0.003 eV/Å, and found its force constants by perturbation theory, at 300 eV and Γ. They were interpolated to 4×4×4 wavevectors. The long-ranged forces of the Born charges are left out in this cell, where the filled and empty levels at that k-point, which may be a defect's, lie within 0.5 eV, and the levels there are smeared by 0.05 eV. A mode's diffusivity sums its couplings to the others by the heat flux, and we gave that sum's delta function a Gaussian's standard deviation of 0.48 meV, which is four spacings of the lower half of the modes. The modes have Bose–Einstein statistics, and the structure is frozen at every temperature. Anharmonicity, the long free paths of sound waves, any electrons' heat and a film's interfaces are left out.", "known_error": "It usually reads low, and it failed its check on changes. For about 35 chalcogenide glasses and films at room temperature, it gave a median of about 0.75 of the measured value, and 0.6 to 1.15 for eight in ten. Most bulk selenides read about 0.7, as did Ge₂Sb₂Te₅, the best-measured film, while one laboratory's films and two Te-rich glasses mostly read high. It followed the changes among bulk Ge–Ga–Se glasses, but among like tellurides it did worse than assuming none. Other temperatures are unchecked, and many such glasses soften or crystallise below 600 K.", "at_300_k_w_per_m_k": 0.221, "along_x_y_and_z_at_300_k_w_per_m_k": [0.2, 0.233, 0.229], "by_temperature_w_per_m_k": {"100 K": 0.192, "150 K": 0.208, "200 K": 0.215, "250 K": 0.219, "300 K": 0.221, "400 K": 0.223, "500 K": 0.224, "600 K": 0.224}}, "run_times": ["r²SCAN+rVV10 relaxation, perturbation theory and Allen–Feldman sums in our DFT code (100 atoms): 690 s on 16 vCPUs (AMD EPYC)."]}